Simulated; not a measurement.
{"formula": "Cs3NaPu2Br9", "space_group": "P-3m1", "property": "relaxed structure and formation energy", "method": {"name": "r²SCAN+rVV10", "program": "dft", "known_error": "On compounds of Pa to Cm in our tests, with or without rVV10, it missed over 50 measured formation enthalpies by 0.07 to 0.08 eV per atom and 147 volumes by 2.2% on average."}, "notes": ["A learned potential took the relaxation's first steps, and DFT finished it. No distortion of lower symmetry was looked for, except any that an order of spins or orbitals brings, so the crystal may be unstable against one.", "The values with spin–orbit coupling rest on a further run, with no atom moved and the spins started along c. All the others leave it out. With Pa to Cm we haven't tested the coupling's effect on the formation energy against measurement, and it can differ much between functionals and between programs.", "The hull is built from a list of measured and predicted phases of these elements, in the same method. Most of those were relaxed by a learned potential and then loosely by DFT, which in a few left the potential's cell as it was.", "In our tests the cohesive energies of Th to Cm missed by up to 1 eV per atom.", "The density takes Pu's mass number as 244.", "The states at the Fermi level are averaged over about 0.1 eV.", "A label such as Cs1 counts that element's sites, in the structure's order.", "The formation energy is relative to bcc Cs, bcc Na, distorted δ-Pu (not its usual form, antiferromagnetic in r²SCAN+rVV10, unlike the real metal) and solid Br₂.", "Our list of phases has no other structure of this formula, so none was compared.", "A partly filled 5f shell has several states in r²SCAN, and a calculation can end in one that is up to 0.1 eV per atom above the lowest, with another gap and another ranking of the magnetic orders. In our tests, r²SCAN's volumes for metals with moments on plutonium ran from 6% too small to 10% too large. In our tests, r²SCAN put plutonium's dihalides, Pu₂Cl₅ and Pu₂Br₅ 50 to 150 meV per atom below mixtures of the metal and the trihalide. That is doubtful, since a study of the phase diagram of Pu and PuCl₃ found no lower chloride (Los Alamos report LADC-5728).", "The moments on plutonium are the spins alone, without the orbital moment, which opposes the spin and is usually as large or larger. The real moments on plutonium, and their order, may be quite different, and in many such metals they vanish. With five 5f electrons plutonium's real moment is about 1 μB at most, and with six it is zero, so a larger spin here doesn't mean a larger real moment.", "Plutonium has no stable isotope, so this crystal is radioactive.", "Without a U, r²SCAN+rVV10 can turn an insulating oxide or halide with moments into a metal.", "r²SCAN+rVV10 can give a metal moments that are too large, or that the real one lacks, and can choose the wrong order."], "caution": "Some of these results are doubtful; see the notes after them.", "values": {"formation_energy_eV_per_atom": -1.983, "energy_above_hull_meV_per_atom": 0, "cohesive_energy_eV_per_atom": 3.6, "band_gap_eV": 0.0, "states_at_fermi_level_per_eV_per_atom": 0.41, "unenhanced_sommerfeld_coefficient_mJ_per_K2_per_mol_of_atoms": 0.96, "density_g_per_cm3": 4.76, "volume_Å3_per_atom": 37.88, "magnetic_order": "ferromagnetic", "kind_of_order_is_decided_in_this_method": false, "net_moment_μB_per_formula_unit": 11.0, "formation_energy_with_spin_orbit_eV_per_atom": -1.951, "band_gap_with_spin_orbit_eV": 0.0, "states_at_fermi_level_with_spin_orbit_per_eV_per_atom": 0.46, "dimensions_of_bonding": 3, "is_polar": false, "nearest_neighbours_Å": {"Na–Br": 2.83, "Pu–Br": 2.85, "Cs–Br": 3.99}, "neighbours": {"Cs1": "12 Br (6 at 4.04 and 6 at 4.06 Å) [CsBr₁₂ cuboctahedron]", "Cs2": "12 Br (3 at 3.99, 6 at 4.06 and 3 at 4.17 Å) [CsBr₁₂ cuboctahedron]", "Na": "6 Br at 2.83 Å [NaBr₆ octahedron]", "Pu": "6 Br (3 at 2.85 and 3 at 2.94 Å) [PuBr₆ octahedron]", "Br1": "2 Pu at 2.94 Å (180° apart) and 4 Cs (2 at 4.06 and 2 at 4.17 Å)", "Br2": "1 Na at 2.83 Å, 1 Pu at 2.85 Å and 4 Cs (1 at 3.99, 1 at 4.04 and 2 at 4.06 Å)"}, "lowest_mixture_of_other_formulas": [{"formula": "Cs4Pu6Br19", "space_group": "I23", "share_of_atoms": 0.644, "formation_energy_eV_per_atom": -1.986, "structure_is_from": "Alexandria"}, {"formula": "CsBr", "space_group": "Pm-3m", "share_of_atoms": 0.222, "formation_energy_eV_per_atom": -2.06, "structure_is_from": "the Materials Project"}, {"formula": "NaBr", "space_group": "Fm-3m", "share_of_atoms": 0.133, "formation_energy_eV_per_atom": -1.8, "structure_is_from": "the Materials Project"}], "energy_above_that_mixture_meV_per_atom": -5}, "structure": {"cell": {"a": 8.114, "c": 9.965}, "sites": [["Cs", "1a", 0, 0, 0], ["Cs", "2d", "1/3", "2/3", 0.3459], ["Na", "1b", 0, 0, 0.5], ["Pu", "2d", "1/3", "2/3", 0.8223], ["Br", "3e", 0.5, 0, 0], ["Br", "6i", 0.1633, 0.8367, 0.6667]], "relaxed_in": "r²SCAN+rVV10", "before_relaxation": {"source": "a calculated one from the Alexandria database", "space_group": "P-3m1", "cell": {"a": 8.259, "c": 10.162}, "sites": [["Cs", "1a", 0, 0, 0], ["Cs", "2d", "1/3", "2/3", 0.352], ["Na", "1b", 0, 0, 0.5], ["Pu", "2d", "1/3", "2/3", 0.8273], ["Br", "3e", 0.5, 0, 0], ["Br", "6i", 0.1664, 0.8336, 0.6698]]}}, "notes_on_the_results": {"notes": ["Another state ties with parallel spins, which are shown by convention.", "Through its 6 Br, Na shares corners with 6 Pu. Through its 6 Br, Pu shares corners with 3 Na and 3 Pu (Pu–Br–Pu 180°). That count leaves out Cs.", "The magnetic order is undecided, since the lowest states are too close to rank with confidence.", "A distortion to a lower symmetry strains the crystal by up to 0.4% and shifts atoms by up to 0.05 Å, which is averaged out in the structure that is given.", "Any gap is under 0.05 eV. Its Fermi level lies about 0.2 eV above a gap of about 0.4 eV, with 1 electron between them for every 15 atoms. DFT can miss strong correlation in the 5f bands of plutonium, so the real states at the Fermi level may be quite different."]}, "run_times": {"relaxation_and_ground_state": ["The learned potential PET-OMat, first guess at the structure, which DFT may not use (15 atoms): 11 s on 4 vCPUs (Intel Xeon).", "r²SCAN+rVV10 single point, 6 runs (15 atoms, spin-polarised): from 44 s to 2.0 min (both of those: 18 k-points, light settings) on 4 vCPUs (AMD EPYC), summing to 8.0 min.", "r²SCAN+rVV10 single point, 17 runs (spin-polarised): from 32 s (30 atoms, 18 k-points, light settings) to 4.2 min (30 atoms, 72 k-points) on 16 vCPUs, summing to 17 min.", "r²SCAN+rVV10 relaxation, 6 runs (spin-polarised): from 97 s (15 atoms, 144 k-points, 2 steps) to 19 min (30 atoms, 45 k-points, 11 steps) on 16 vCPUs (AMD EPYC), summing to 50 min.", "r²SCAN+rVV10 single point with band energies, 2 runs (15 atoms, 144 k-points, spin-polarised): 8.3 min (bands at 36 k-points) and 11 min (bands at 129 k-points) on 16 vCPUs (AMD EPYC).", "r²SCAN+rVV10 single point with density of states (15 atoms, 36 k-points, 288-point k-mesh for the density of states, spin-polarised): 3.2 min on 16 vCPUs (AMD EPYC).", "r²SCAN+rVV10+SOC single point with density of states (15 atoms, 36 k-points, 288-point k-mesh for the density of states): 18 min on 16 vCPUs (AMD EPYC).", "Together these used 29 vCPU-hours."]}}